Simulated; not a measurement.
{"material": "Al on 6H-SiC(0001)", "family": "contacts to silicon carbide", "design": {"semiconductor": "6H-SiC", "face": "(0001)", "contact": "Al"}, "name": "Al on 6H-SiC(0001)", "semiconductor": "6H-SiC", "semiconductor_face": "(0001)", "contact": "Al", "contact_structure": "fcc", "contact_space_group": "Fm-3m", "spin": "none, so any magnetic order is left out", "terminating_element": null, "segregated_element": null, "method": "Periodic cells of alternating semiconductor and contact, each with two interfaces and its own orientation of the contact, which takes the strain. The learned potential PET-MAD chose each cell's endings and arrangement. Our DFT code then relaxed all but the semiconductor's middle in r²SCAN (PAW, 480 eV). A barrier joins r²SCAN's Fermi level to the bulk's HSE06 band edges through the electrostatic potential in that middle, with spin–orbit coupling in the valence edge. It is the named face's, and the interface energy is the mean of that face's and the opposite one's. The interface energy is against the bulk semiconductor and the strained contact, whose strain energy is the learned potential's, at the chemical potentials given, and against the pure element for any added atoms. A relaxation has settled once its forces are under 0.12 eV/Å and the next step promises under 0.03 eV, or once they are under 0.35 eV/Å and two steps have gained under 0.03 eV.", "check_against_measurements": {"summary": "This method failed its comparison with measurements on such contacts. Against 8 published barriers of cleanly laid or reacted contacts on bare 6H-SiC, it was 0.39 eV off (root mean square), and 0.18 eV too high on average. Seven more, on oxygen-covered 3C-SiC, were 0.71 eV too low. Over all 15, the difference between two contacts was 0.51 eV off, which is worse than the 0.41 eV of predicting none, and had the right sign in only 12 of 23 pairs that differ by 0.2 eV or more. Most compounds, and interface energies, are unchecked. The calculated gaps are 0.11 to 0.14 eV under the measured ones in Hara's thesis (Kyoto University). So these values are this method's, and aren't known to be a real contact's.", "properties": {}}, "notes": ["on this polar face the barrier is rough, as the potential's slope in the semiconductor's middle is followed in a straight line to the face", "every interface is clean and at 0 K; the search lets the outer 3 to 4 Å of each crystal mix, which for a reactive metal can take up most or all of the contact, as that may be only 11 Å thick", "the search is short and can miss the lowest arrangement, and the barriers have no image lowering or band bending", "the k-mesh is shifted to leave out the zone's centre, so states at a band's very edge aren't sampled; a negative barrier means that the Fermi level lies in the band, and its size is rough", "VASP supplied the band edges' small steps from the k-mesh to the true extrema, and the spin–orbit shift", "the search could add or remove outer atoms, so the element that meets the contact needn't be the one that usually ends this face"], "electron_barrier_eV": 1.3, "hole_barrier_eV": 1.61, "hse06_band_gap_eV": 2.91, "interface_energy_J_per_m2": 1.51, "values_are": "means over the cells", "cells_without_a_result": 0, "barrier_standard_error_eV": 0.14, "barrier_standard_error_is": "from the 0.27 eV by which such a contact's cells usually scatter", "chemical_potentials_against_the_elements_eV": {"Si": -0.36, "C": -0.36, "Al": 0.0}, "cells": [{"contact_face": "(311)", "contact_strains_percent": [1.8, -2.5], "area_angstrom2": 65.6, "formula": "C72Al51Si72", "electron_barrier_eV": 1.23, "hole_barrier_eV": 1.68, "interface_energy_J_per_m2": 1.64, "rough_electron_barrier_at_the_opposite_face_eV": 1.99, "k_mesh": [4, 4, 1], "largest_force_eV_per_angstrom": 0.062, "relaxation_settled": true, "thickest_mixed_layer_angstrom": 0.0, "contact_atoms": 51, "contact_atoms_over_3.6_angstrom_from_the_semiconductors": 35, "structure_from_the_learned_potential": {"lattice_angstrom": [[-6.153, 0.0, 0.0], [3.077, -10.658, 0.0], [-0.547, 0.841, 36.365]], "species": ["Al", "Al", "Al", "Al", "Al", "Al", "Al", "Al", "Al", "Al", "Al", "Al", "Al", "C", "C", "C", "C", "C", "C", "C", "C", "Si", "Si", "Si", "Si", "Si", "Si", "Si", "Si", "C", "C", "C", "C", "C", "C", "C", "C", "Si", "Si", "Si", "Si", "Si", "Si", "Si", "Si", "C", "C", "C", "C", "C", "C", "C", "C", "Si", "Si", "Si", "Si", "Si", "Si", "Si", "Si", "C", "C", "C", "C", "C", "C", "C", "C", "Si", "Si", "Si", "Si", "Si", "Si", "Si", "Si", "C", "C", "C", "C", "C", "C", "C", "C", "Si", "Si", "Si", "Si", "Si", "Si", "Si", "Si", "C", "C", "C", "C", "C", "C", "C", "C", "Si", "Si", "Si", "Si", "Si", "Si", "Si", "Si", "C", "C", "C", "C", "C", "C", "C", "C", "Si", "Si", "Si", "Si", "Si", "Si", "Si", "Si", "C", "C", "C", "C", "C", "C", "C", "C", "Si", "Si", "Si", "Si", "Si", "Si", "Si", "Si", "C", "C", "C", "C", "C", "C", "C", "C", "Si", "Si", "Si", "Si", "Si", "Si", "Si", "Si", "Al", "Al", "Al", "Al", "Al", "Al", "Al", "Al", "Al", "Al", "Al", "Al", "Al", "Al", "Al", "Al", "Al", "Al", "Al", "Al", "Al", "Al", "Al", "Al", "Al", "Al", "Al", "Al", "Al", "Al", "Al", "Al", "Al", "Al", "Al", "Al", "Al", "Al"], "cartesian_positions_angstrom": [[-4.304, -1.159, -14.338], [-0.336, -5.357, -14.32], [-2.991, -9.686, -14.341], [1.421, -7.564, -14.315], [-2.32, -3.21, -14.318], [-4.475, -4.574, -12.496], [-0.124, -1.601, -12.454], [-2.939, -7.14, -12.4], [1.391, -9.761, -12.363], [-1.314, -9.739, -12.354], [-0.238, -7.211, -12.313], [-2.843, -1.589, -12.284], [-1.75, -4.691, -12.269], [-4.62, -4.442, -10.446], [0.002, -1.77, -10.418], [-3.082, -7.116, -10.378], [1.541, -9.759, -10.353], [-1.544, -4.447, -10.339], [-1.538, -9.774, -10.361], [-3.072, -1.776, -10.34], [-0.006, -7.104, -10.34], [0.005, -3.55, -9.826], [1.537, -6.215, -9.802], [-3.091, -3.556, -9.786], [-4.62, -0.891, -9.784], [-1.527, -0.882, -9.765], [-3.075, -8.883, -9.777], [0.001, -8.882, -9.752], [-1.548, -6.227, -9.747], [0.003, -3.551, -7.899], [1.538, -6.212, -7.883], [-3.086, -3.556, -7.876], [-4.62, -0.89, -7.873], [-1.533, -0.888, -7.864], [-3.076, -8.881, -7.865], [-1.543, -6.222, -7.853], [-0.0, -8.884, -7.853], [-1.539, -2.67, -7.256], [0.0, -5.325, -7.253], [-4.62, -2.666, -7.249], [1.54, -7.99, -7.244], [-3.079, -0.005, -7.241], [-3.082, -5.329, -7.242], [-3.075, -10.657, -7.238], [-1.54, -7.997, -7.232], [-1.54, -7.994, -5.336], [-3.079, -5.329, -5.343], [-4.618, -2.664, -5.347], [1.537, -7.991, -5.343], [-0.0, -5.328, -5.349], [-1.539, -2.668, -5.351], [-3.078, -0.002, -5.342], [-0.002, 0.001, -5.34], [-3.078, -8.881, -4.723], [1.537, -6.216, -4.725], [-0.001, -3.553, -4.726], [-0.0, -8.882, -4.724], [-1.539, -6.216, -4.725], [-3.079, -3.553, -4.726], [-4.616, -0.889, -4.724], [-1.539, -0.891, -4.726], [-3.077, -8.882, -2.831], [1.538, -6.217, -2.831], [0.0, -3.553, -2.831], [0.0, -8.882, -2.831], [-1.538, -6.217, -2.831], [-3.077, -3.553, -2.831], [-4.615, -0.888, -2.831], [-1.538, -0.888, -2.831], [1.538, -9.77, -2.204], [0.0, -7.105, -2.204], [-1.538, -4.441, -2.204], [-1.538, -9.77, -2.204], [-3.077, -7.105, -2.204], [-4.615, -4.441, -2.204], [0.0, -1.776, -2.204], [-3.077, -1.776, -2.204], [1.538, -9.77, -0.317], [0.0, -7.105, -0.317], [-1.538, -4.441, -0.317], [-1.538, -9.77, -0.317], [-3.077, -7.105, -0.317], [-4.615, -4.441, -0.317], [0.0, -1.776, -0.317], [-3.077, -1.776, -0.317], [-1.538, -7.993, 0.314], [-3.077, -5.329, 0.314], [-4.615, -2.664, 0.314], [1.538, -7.993, 0.314], [0.0, -5.329, 0.314], [-1.538, -2.664, 0.314], [-3.077, 0.0, 0.314], [0.0, 0.0, 0.314], [-1.538, -7.993, 2.206], [-3.077, -5.329, 2.206], [-4.615, -2.664, 2.206], [1.538, -7.993, 2.206], [0.0, -5.329, 2.206], [-1.538, -2.664, 2.206], [-3.077, 0.0, 2.206], [0.0, 0.0, 2.206], [1.538, -9.77, 2.831], [0.0, -7.105, 2.831], [-1.538, -4.441, 2.831], [-1.538, -9.77, 2.831], [-3.077, -7.105, 2.831], [-4.615, -4.441, 2.831], [0.0, -1.776, 2.831], [-3.077, -1.776, 2.831], [1.538, -9.769, 4.722], [0.0, -7.104, 4.722], [-1.537, -4.44, 4.722], [-1.538, -9.77, 4.72], [-3.077, -7.104, 4.721], [-4.615, -4.44, 4.722], [-0.0, -1.776, 4.72], [-3.076, -1.776, 4.721], [-3.076, -8.881, 5.346], [1.539, -6.215, 5.349], [0.001, -3.551, 5.349], [-0.002, -8.881, 5.345], [-1.539, -6.216, 5.347], [-3.077, -3.553, 5.346], [-4.615, -0.889, 5.345], [-1.538, -0.888, 5.347], [-0.005, -8.879, 7.234], [-3.075, -8.879, 7.236], [-4.616, -0.888, 7.234], [-1.538, -0.888, 7.238], [-1.541, -6.214, 7.239], [-3.078, -3.552, 7.238], [1.539, -6.212, 7.242], [0.001, -3.548, 7.243], [1.536, -7.995, 7.858], [-6.151, 0.002, 7.866], [-3.079, 0.002, 7.863], [-1.539, -7.988, 7.874], [-0.005, -5.327, 7.865], [-3.074, -5.324, 7.878], [-4.61, -2.659, 7.874], [-1.544, -2.664, 7.869], [1.532, -7.996, 9.749], [-6.149, 0.003, 9.765], [-3.08, -0.0, 9.756], [-1.539, -7.984, 9.778], [-0.011, -5.324, 9.763], [-4.603, -2.655, 9.778], [-3.072, -5.323, 9.787], [-1.551, -2.668, 9.769], [1.534, -6.217, 10.365], [-3.08, -8.872, 10.4], [-0.003, -8.888, 10.401], [-0.002, -3.546, 10.375], [-1.543, -0.886, 10.386], [-4.609, -0.875, 10.424], [-1.538, -6.213, 10.446], [-3.08, -3.55, 10.453], [1.298, -6.42, 12.81], [0.263, -3.278, 12.814], [-3.297, -8.879, 12.924], [-1.316, -0.788, 12.876], [-4.762, -0.736, 13.023], [0.124, -8.956, 12.946], [-1.437, -6.207, 13.104], [-3.152, -3.733, 13.146], [0.76, -4.827, 14.851], [-1.202, -2.643, 14.869], [-3.436, -6.864, 14.904], [-1.643, -8.956, 14.922], [-2.925, -0.409, 14.898], [-0.43, -0.12, 15.95], [0.822, -8.614, 15.997], [-4.767, -2.227, 15.8], [-1.047, -6.48, 16.031], [-2.938, -4.348, 16.0], [-2.897, -8.223, 17.282], [1.419, -6.102, 17.269], [-1.077, -10.357, 17.253], [-0.446, -3.97, 17.235], [-2.344, -1.84, 17.236], [-2.253, -5.712, 18.484], [-4.125, -3.578, 18.44], [-0.417, -7.85, 18.482], [0.171, -1.453, 18.396], [1.404, -9.975, 18.44], [-1.63, -3.18, 19.644], [-3.526, -1.062, 19.636], [0.238, -5.324, 19.662], [-2.279, -9.595, 19.653], [2.06, -7.459, 19.674], [-1.063, -0.686, 20.864], [0.158, -9.215, 20.918], [0.836, -2.807, 20.914], [-1.64, -7.046, 20.956], [-3.455, -4.915, 20.945]]}, "structure_relaxed_in_r2scan": {"lattice_angstrom": [[-6.153, 0.0, 0.0], [3.077, -10.658, 0.0], [-0.761, 0.753, 36.412]], "species": ["Al", "Al", "Al", "Al", "Al", "Al", "Al", "Al", "Al", "Al", "Al", "Al", "Al", "C", "C", "C", "C", "C", "C", "C", "C", "Si", "Si", "Si", "Si", "Si", "Si", "Si", "Si", "C", "C", "C", "C", "C", "C", "C", "C", "Si", "Si", "Si", "Si", "Si", "Si", "Si", "Si", "C", "C", "C", "C", "C", "C", "C", "C", "Si", "Si", "Si", "Si", "Si", "Si", "Si", "Si", "C", "C", "C", "C", "C", "C", "C", "C", "Si", "Si", "Si", "Si", "Si", "Si", "Si", "Si", "C", "C", "C", "C", "C", "C", "C", "C", "Si", "Si", "Si", "Si", "Si", "Si", "Si", "Si", "C", "C", "C", "C", "C", "C", "C", "C", "Si", "Si", "Si", "Si", "Si", "Si", "Si", "Si", "C", "C", "C", "C", "C", "C", "C", "C", "Si", "Si", "Si", "Si", "Si", "Si", "Si", "Si", "C", "C", "C", "C", "C", "C", "C", "C", "Si", "Si", "Si", "Si", "Si", "Si", "Si", "Si", "C", "C", "C", "C", "C", "C", "C", "C", "Si", "Si", "Si", "Si", "Si", "Si", "Si", "Si", "Al", "Al", "Al", "Al", "Al", "Al", "Al", "Al", "Al", "Al", "Al", "Al", "Al", "Al", "Al", "Al", "Al", "Al", "Al", "Al", "Al", "Al", "Al", "Al", "Al", "Al", "Al", "Al", "Al", "Al", "Al", "Al", "Al", "Al", "Al", "Al", "Al", "Al"], "cartesian_positions_angstrom": [[-4.244, -1.074, -14.288], [-0.273, -5.296, -14.289], [-2.938, -9.613, -14.306], [1.482, -7.489, -14.303], [-2.235, -3.15, -14.267], [-4.455, -4.594, -12.488], [-0.13, -1.534, -12.453], [-2.933, -7.152, -12.371], [1.416, -9.762, -12.346], [-1.319, -9.731, -12.312], [-0.167, -7.183, -12.299], [-2.881, -1.64, -12.235], [-1.717, -4.691, -12.25], [-4.624, -4.454, -10.454], [-0.009, -1.774, -10.431], [-3.083, -7.128, -10.375], [1.531, -9.764, -10.35], [-1.548, -4.458, -10.334], [-1.54, -9.783, -10.35], [-3.08, -1.787, -10.32], [-0.011, -7.113, -10.337], [0.002, -3.555, -9.828], [1.534, -6.222, -9.795], [-3.096, -3.57, -9.775], [-4.63, -0.898, -9.774], [-1.533, -0.885, -9.758], [-3.081, -8.891, -9.766], [-0.003, -8.887, -9.739], [-1.551, -6.235, -9.738], [0.001, -3.553, -7.905], [1.536, -6.215, -7.885], [-3.089, -3.562, -7.877], [-4.626, -0.894, -7.873], [-1.536, -0.891, -7.866], [-3.079, -8.885, -7.864], [-1.547, -6.224, -7.854], [-0.005, -8.885, -7.852], [-1.541, -2.672, -7.258], [-0.001, -5.325, -7.255], [-4.623, -2.669, -7.25], [1.537, -7.991, -7.244], [-3.082, -0.006, -7.243], [-3.085, -5.331, -7.24], [-3.079, -10.658, -7.237], [-1.544, -7.997, -7.231], [-1.541, -7.993, -5.338], [-3.081, -5.328, -5.343], [-4.619, -2.664, -5.348], [1.536, -7.99, -5.345], [-0.002, -5.326, -5.351], [-1.54, -2.666, -5.353], [-3.079, -0.002, -5.345], [-0.002, 0.002, -5.341], [-3.079, -8.881, -4.72], [1.535, -6.216, -4.723], [-0.002, -3.553, -4.725], [-0.001, -8.883, -4.723], [-1.54, -6.216, -4.724], [-3.079, -3.553, -4.726], [-4.618, -0.889, -4.723], [-1.54, -0.891, -4.725], [-3.077, -8.882, -2.831], [1.538, -6.217, -2.831], [0.0, -3.553, -2.831], [0.0, -8.882, -2.831], [-1.538, -6.217, -2.831], [-3.077, -3.553, -2.831], [-4.615, -0.888, -2.831], [-1.538, -0.888, -2.831], [1.538, -9.77, -2.204], [0.0, -7.105, -2.204], [-1.538, -4.441, -2.204], [-1.538, -9.77, -2.204], [-3.077, -7.105, -2.204], [-4.615, -4.441, -2.204], [0.0, -1.776, -2.204], [-3.077, -1.776, -2.204], [1.538, -9.77, -0.317], [0.0, -7.105, -0.317], [-1.538, -4.441, -0.317], [-1.538, -9.77, -0.317], [-3.077, -7.105, -0.317], [-4.615, -4.441, -0.317], [0.0, -1.776, -0.317], [-3.077, -1.776, -0.317], [-1.538, -7.993, 0.314], [-3.077, -5.329, 0.314], [-4.615, -2.664, 0.314], [1.538, -7.993, 0.314], [0.0, -5.329, 0.314], [-1.538, -2.664, 0.314], [-3.077, 0.0, 0.314], [0.0, 0.0, 0.314], [-1.538, -7.993, 2.206], [-3.077, -5.329, 2.206], [-4.615, -2.664, 2.206], [1.538, -7.993, 2.206], [0.0, -5.329, 2.206], [-1.538, -2.664, 2.206], [-3.077, 0.0, 2.206], [0.0, 0.0, 2.206], [1.538, -9.77, 2.831], [0.0, -7.105, 2.831], [-1.538, -4.441, 2.831], [-1.538, -9.77, 2.831], [-3.077, -7.105, 2.831], [-4.615, -4.441, 2.831], [0.0, -1.776, 2.831], [-3.077, -1.776, 2.831], [1.545, -9.768, 4.723], [0.007, -7.103, 4.723], [-1.53, -4.438, 4.724], [-1.531, -9.769, 4.72], [-3.07, -7.103, 4.722], [-4.608, -4.438, 4.724], [0.007, -1.774, 4.723], [-3.069, -1.775, 4.723], [-3.067, -8.879, 5.345], [1.547, -6.212, 5.348], [0.01, -3.548, 5.35], [0.007, -8.879, 5.345], [-1.531, -6.214, 5.347], [-3.068, -3.55, 5.348], [-4.606, -0.886, 5.346], [-1.53, -0.886, 5.349], [0.011, -8.878, 7.235], [-3.059, -8.877, 7.236], [-4.599, -0.885, 7.238], [-1.523, -0.885, 7.242], [-1.526, -6.212, 7.239], [-3.061, -3.55, 7.242], [1.554, -6.211, 7.243], [0.017, -3.545, 7.247], [1.552, -7.992, 7.856], [-6.134, 0.005, 7.867], [-3.062, 0.006, 7.867], [-1.521, -7.985, 7.871], [0.01, -5.323, 7.866], [-3.057, -5.321, 7.876], [-4.59, -2.655, 7.877], [-1.526, -2.661, 7.875], [1.558, -7.991, 9.747], [-6.124, 0.01, 9.764], [-3.052, 0.009, 9.765], [-1.51, -7.98, 9.777], [0.014, -5.319, 9.766], [-4.576, -2.648, 9.782], [-3.046, -5.318, 9.786], [-1.52, -2.66, 9.782], [1.56, -6.214, 10.353], [-3.053, -8.867, 10.386], [0.025, -8.881, 10.404], [0.03, -3.541, 10.376], [-1.514, -0.88, 10.394], [-4.583, -0.868, 10.424], [-1.511, -6.213, 10.442], [-3.05, -3.548, 10.456], [1.372, -6.29, 12.781], [0.262, -3.318, 12.812], [-3.227, -8.859, 12.872], [-1.352, -0.74, 12.863], [-4.725, -0.726, 12.984], [0.13, -8.896, 12.935], [-1.457, -6.24, 13.047], [-3.087, -3.81, 13.074], [0.727, -4.829, 14.864], [-1.234, -2.625, 14.828], [-3.473, -6.899, 14.896], [-1.661, -8.959, 14.93], [-2.932, -0.39, 14.906], [-0.474, -0.132, 16.025], [0.774, -8.615, 16.048], [-4.806, -2.204, 15.784], [-1.092, -6.464, 16.056], [-2.975, -4.326, 15.999], [-2.946, -8.228, 17.325], [1.366, -6.108, 17.311], [-1.129, -10.359, 17.305], [-0.496, -3.962, 17.264], [-2.397, -1.838, 17.264], [-2.342, -5.717, 18.509], [-4.201, -3.583, 18.482], [-0.495, -7.858, 18.513], [0.098, -1.48, 18.463], [1.336, -9.993, 18.504], [-1.721, -3.204, 19.684], [-3.62, -1.073, 19.683], [0.137, -5.349, 19.697], [-2.376, -9.611, 19.707], [1.967, -7.482, 19.718], [-1.182, -0.725, 20.935], [0.046, -9.219, 20.958], [0.716, -2.854, 20.991], [-1.759, -7.063, 21.002], [-3.584, -4.956, 21.018]]}}, {"contact_face": "(100)", "contact_strains_percent": [-4.7, -5.6], "area_angstrom2": 57.4, "formula": "C63Al55Si62", "electron_barrier_eV": 1.3, "hole_barrier_eV": 1.61, "interface_energy_J_per_m2": 1.29, "rough_electron_barrier_at_the_opposite_face_eV": 1.69, "k_mesh": [6, 4, 1], "largest_force_eV_per_angstrom": 0.063, "relaxation_settled": true, "thickest_mixed_layer_angstrom": 0.1, "contact_atoms": 55, "contact_atoms_over_3.6_angstrom_from_the_semiconductors": 40, "structure_from_the_learned_potential": {"lattice_angstrom": [[0.0, 5.329, 0.0], [-10.768, -2.664, 0.0], [-4.169, 0.898, 37.913]], "species": ["Al", "Al", "Al", "Al", "Al", "Al", "Al", "Al", "Al", "Al", "Al", "Al", "Al", "Al", "Al", "C", "C", "C", "C", "C", "C", "C", "Si", "Si", "Si", "Si", "Si", "Si", "Si", "C", "C", "C", "C", "C", "C", "C", "Si", "Si", "Si", "Si", "Si", "Si", "Si", "C", "C", "C", "C", "C", "C", "C", "Si", "Si", "Si", "Si", "Si", "Si", "Si", "C", "C", "C", "C", "C", "C", "C", "Si", "Si", "Si", "Si", "Si", "Si", "Si", "C", "C", "C", "C", "C", "C", "C", "Si", "Si", "Si", "Si", "Si", "Si", "Si", "C", "C", "C", "C", "C", "C", "C", "Si", "Si", "Si", "Si", "Si", "Si", "Si", "C", "C", "C", "C", "C", "C", "C", "Si", "Si", "Si", "Si", "Si", "Si", "Si", "C", "C", "C", "C", "C", "C", "C", "Si", "Si", "Si", "Si", "Si", "Si", "Si", "C", "C", "C", "C", "C", "C", "C", "Si", "Al", "Si", "Si", "Si", "Si", "Si", "Al", "Al", "Al", "Al", "Al", "Al", "Al", "Al", "Al", "Al", "Al", "Al", "Al", "Al", "Al", "Al", "Al", "Al", "Al", "Al", "Al", "Al", "Al", "Al", "Al", "Al", "Al", "Al", "Al", "Al", "Al", "Al", "Al", "Al", "Al", "Al", "Al", "Al", "Al"], "cartesian_positions_angstrom": [[-7.906, -0.475, -14.484], [-10.564, -0.473, -14.483], [-7.907, 2.21, -14.467], [-10.563, 2.211, -14.466], [-2.495, -0.464, -14.455], [-5.207, -0.472, -14.457], [-5.206, 2.204, -14.452], [-2.495, 2.191, -14.453], [-9.232, -1.761, -12.423], [-6.313, 3.529, -12.381], [-1.387, 0.861, -12.382], [-3.368, 3.528, -12.332], [-4.334, 0.862, -12.333], [-0.439, 3.514, -12.317], [-7.258, 0.851, -12.32], [-9.231, -1.775, -10.41], [-0.016, 3.55, -10.378], [-7.678, 0.887, -10.379], [-1.539, 0.887, -10.378], [-6.156, 3.552, -10.378], [-3.09, 3.551, -10.355], [-4.604, 0.887, -10.355], [-9.232, 1.773, -9.821], [-7.697, -0.889, -9.783], [-10.767, -0.89, -9.782], [-1.552, 4.444, -9.764], [-6.144, 1.78, -9.764], [-4.625, -0.888, -9.76], [-3.071, 1.776, -9.76], [-9.232, 1.776, -7.898], [-7.694, -0.89, -7.878], [-10.766, -0.889, -7.877], [-1.543, 4.44, -7.864], [-6.151, 1.778, -7.865], [-4.62, -0.889, -7.86], [-3.074, 1.776, -7.86], [-9.23, 0.002, -7.252], [-10.766, 2.663, -7.25], [-7.697, 2.662, -7.25], [-1.535, 2.663, -7.239], [-6.158, -0.0, -7.239], [-4.615, 2.664, -7.234], [-3.079, -0.001, -7.234], [-9.232, 0.002, -5.349], [-6.156, -0.001, -5.342], [-7.694, 2.664, -5.347], [-3.078, -0.001, -5.339], [-4.616, 2.663, -5.338], [0.0, -0.0, -5.348], [-1.538, 2.664, -5.341], [0.001, 1.776, -4.724], [-7.694, -0.888, -4.724], [-9.231, 1.776, -4.724], [-4.616, -0.889, -4.72], [-6.155, 1.776, -4.722], [-1.537, 4.441, -4.722], [-3.077, 1.776, -4.72], [0.0, 1.776, -2.831], [-7.692, -0.888, -2.831], [-9.23, 1.776, -2.831], [-4.615, -0.888, -2.831], [-6.153, 1.776, -2.831], [-1.538, 4.441, -2.831], [-3.077, 1.776, -2.831], [-1.538, 0.888, -2.204], [-9.23, -1.776, -2.204], [0.0, 3.553, -2.204], [-6.153, 3.553, -2.204], [-7.692, 0.888, -2.204], [-3.077, 3.553, -2.204], [-4.615, 0.888, -2.204], [-1.538, 0.888, -0.317], [-9.23, -1.776, -0.317], [0.0, 3.553, -0.317], [-6.153, 3.553, -0.317], [-7.692, 0.888, -0.317], [-3.077, 3.553, -0.317], [-4.615, 0.888, -0.317], [-9.23, 0.0, 0.314], [-6.153, 0.0, 0.314], [-7.692, 2.664, 0.314], [-3.077, 0.0, 0.314], [-4.615, 2.664, 0.314], [0.0, 0.0, 0.314], [-1.538, 2.664, 0.314], [-9.23, 0.0, 2.206], [-6.153, 0.0, 2.206], [-7.692, 2.664, 2.206], [-3.077, 0.0, 2.206], [-4.615, 2.664, 2.206], [0.0, 0.0, 2.206], [-1.538, 2.664, 2.206], [-1.538, 0.888, 2.831], [-9.23, -1.776, 2.831], [0.0, 3.553, 2.831], [-6.153, 3.553, 2.831], [-7.692, 0.888, 2.831], [-3.077, 3.553, 2.831], [-4.615, 0.888, 2.831], [-1.538, 0.888, 4.72], [-9.231, -1.776, 4.719], [-0.001, 3.55, 4.722], [-6.154, 3.555, 4.72], [-7.692, 0.892, 4.721], [-3.075, 3.555, 4.719], [-4.616, 0.892, 4.72], [0.0, 1.773, 5.35], [-7.694, -0.885, 5.346], [-9.233, 1.777, 5.35], [-4.615, -0.886, 5.347], [-6.153, 1.78, 5.355], [-1.537, 4.441, 5.349], [-3.075, 1.778, 5.345], [-7.696, -0.884, 7.227], [-4.615, -0.885, 7.23], [-3.071, 1.779, 7.23], [-9.236, 1.778, 7.239], [-10.767, -0.892, 7.243], [-1.537, 4.442, 7.242], [-6.152, 1.781, 7.248], [-3.079, 0.005, 7.86], [-1.534, 2.664, 7.868], [-6.157, -0.006, 7.872], [-9.23, 0.002, 7.868], [-7.7, 2.673, 7.874], [-4.603, 2.669, 7.877], [-10.77, 2.664, 7.884], [-7.77, 2.695, 9.744], [-6.164, -0.078, 9.748], [-4.526, 2.69, 9.756], [-3.076, 0.016, 9.758], [-1.512, 2.669, 9.771], [-9.241, 0.01, 9.772], [-0.022, 0.002, 9.809], [-4.617, -0.895, 10.351], [-6.151, 1.778, 10.374], [-7.703, -0.9, 10.367], [-3.05, 1.786, 10.381], [-9.233, 1.782, 10.396], [-1.561, 4.44, 10.407], [-10.759, -0.878, 10.415], [-8.523, 1.732, 12.824], [-2.11, 4.39, 12.869], [-4.93, -0.894, 12.872], [-2.859, 1.73, 12.938], [-7.79, -0.926, 12.964], [-10.721, -0.825, 12.985], [-5.706, 1.765, 13.024], [-9.383, -2.225, 14.982], [-3.99, 3.086, 15.002], [-1.275, 0.441, 14.994], [-9.37, 0.437, 15.013], [-3.976, 0.416, 15.024], [-1.284, 3.098, 15.026], [-6.68, 0.406, 15.071], [-6.697, 3.086, 15.088], [-5.362, -0.911, 17.125], [-8.061, -0.908, 17.154], [-10.714, -0.904, 17.159], [-2.612, 1.758, 17.119], [-5.288, 1.754, 17.141], [-8.005, 1.757, 17.126], [-10.708, 1.766, 17.095], [-2.656, 4.424, 17.109], [-6.679, 0.428, 19.249], [-9.369, 0.433, 19.252], [-1.29, 3.101, 19.231], [-3.981, 3.095, 19.237], [-6.676, 3.093, 19.253], [-9.368, -2.242, 19.252], [-1.292, 0.424, 19.23], [-3.984, 0.422, 19.241], [-7.989, 1.762, 21.382], [-10.692, 1.764, 21.379], [-2.633, 4.43, 21.367], [-5.346, -0.904, 21.374], [-8.049, -0.903, 21.375], [-10.733, -0.903, 21.341], [-2.634, 1.762, 21.312], [-5.306, 1.759, 21.347]]}, "structure_relaxed_in_r2scan": {"lattice_angstrom": [[0.0, 5.329, 0.0], [-10.768, -2.664, 0.0], [-4.202, 0.886, 37.821]], "species": ["Al", "Al", "Al", "Al", "Al", "Al", "Al", "Al", "Al", "Al", "Al", "Al", "Al", "Al", "Al", "C", "C", "C", "C", "C", "C", "C", "Si", "Si", "Si", "Si", "Si", "Si", "Si", "C", "C", "C", "C", "C", "C", "C", "Si", "Si", "Si", "Si", "Si", "Si", "Si", "C", "C", "C", "C", "C", "C", "C", "Si", "Si", "Si", "Si", "Si", "Si", "Si", "C", "C", "C", "C", "C", "C", "C", "Si", "Si", "Si", "Si", "Si", "Si", "Si", "C", "C", "C", "C", "C", "C", "C", "Si", "Si", "Si", "Si", "Si", "Si", "Si", "C", "C", "C", "C", "C", "C", "C", "Si", "Si", "Si", "Si", "Si", "Si", "Si", "C", "C", "C", "C", "C", "C", "C", "Si", "Si", "Si", "Si", "Si", "Si", "Si", "C", "C", "C", "C", "C", "C", "C", "Si", "Si", "Si", "Si", "Si", "Si", "Si", "C", "C", "C", "C", "C", "C", "C", "Si", "Al", "Si", "Si", "Si", "Si", "Si", "Al", "Al", "Al", "Al", "Al", "Al", "Al", "Al", "Al", "Al", "Al", "Al", "Al", "Al", "Al", "Al", "Al", "Al", "Al", "Al", "Al", "Al", "Al", "Al", "Al", "Al", "Al", "Al", "Al", "Al", "Al", "Al", "Al", "Al", "Al", "Al", "Al", "Al", "Al"], "cartesian_positions_angstrom": [[-7.88, -0.47, -14.451], [-10.536, -0.473, -14.447], [-7.892, 2.219, -14.453], [-10.542, 2.21, -14.444], [-2.481, -0.46, -14.439], [-5.181, -0.465, -14.424], [-5.187, 2.214, -14.439], [-2.48, 2.201, -14.435], [-9.211, -1.768, -12.407], [-6.275, 3.526, -12.365], [-1.433, 0.868, -12.363], [-3.323, 3.53, -12.319], [-4.378, 0.889, -12.312], [-0.386, 3.526, -12.304], [-7.322, 0.872, -12.301], [-9.236, -1.774, -10.411], [-0.018, 3.548, -10.371], [-7.684, 0.886, -10.369], [-1.542, 0.883, -10.368], [-6.159, 3.549, -10.369], [-3.091, 3.55, -10.347], [-4.609, 0.884, -10.342], [-9.236, 1.776, -9.807], [-7.699, -0.892, -9.777], [-10.77, -0.893, -9.777], [-1.551, 4.44, -9.755], [-6.148, 1.777, -9.755], [-4.626, -0.891, -9.752], [-3.074, 1.775, -9.752], [-9.233, 1.775, -7.896], [-7.698, -0.891, -7.88], [-10.77, -0.891, -7.88], [-1.544, 4.44, -7.866], [-6.155, 1.776, -7.866], [-4.622, -0.891, -7.862], [-3.076, 1.773, -7.862], [-9.234, 0.001, -7.252], [-10.768, 2.662, -7.248], [-7.699, 2.663, -7.248], [-1.538, 2.662, -7.239], [-6.16, -0.003, -7.24], [-4.617, 2.662, -7.234], [-3.081, -0.002, -7.234], [-9.232, 0.001, -5.352], [-6.157, -0.001, -5.344], [-7.696, 2.664, -5.35], [-3.078, -0.002, -5.341], [-4.617, 2.663, -5.341], [0.0, -0.001, -5.35], [-1.538, 2.663, -5.345], [-0.0, 1.775, -4.722], [-7.695, -0.889, -4.722], [-9.232, 1.776, -4.722], [-4.617, -0.889, -4.719], [-6.157, 1.776, -4.721], [-1.538, 4.44, -4.721], [-3.077, 1.776, -4.719], [0.0, 1.776, -2.831], [-7.692, -0.888, -2.831], [-9.23, 1.776, -2.831], [-4.615, -0.888, -2.831], [-6.153, 1.776, -2.831], [-1.538, 4.441, -2.831], [-3.077, 1.776, -2.831], [-1.538, 0.888, -2.204], [-9.23, -1.776, -2.204], [0.0, 3.553, -2.204], [-6.153, 3.553, -2.204], [-7.692, 0.888, -2.204], [-3.077, 3.553, -2.204], [-4.615, 0.888, -2.204], [-1.538, 0.888, -0.317], [-9.23, -1.776, -0.317], [0.0, 3.553, -0.317], [-6.153, 3.553, -0.317], [-7.692, 0.888, -0.317], [-3.077, 3.553, -0.317], [-4.615, 0.888, -0.317], [-9.23, 0.0, 0.314], [-6.153, 0.0, 0.314], [-7.692, 2.664, 0.314], [-3.077, 0.0, 0.314], [-4.615, 2.664, 0.314], [0.0, 0.0, 0.314], [-1.538, 2.664, 0.314], [-9.23, 0.0, 2.206], [-6.153, 0.0, 2.206], [-7.692, 2.664, 2.206], [-3.077, 0.0, 2.206], [-4.615, 2.664, 2.206], [0.0, 0.0, 2.206], [-1.538, 2.664, 2.206], [-1.538, 0.888, 2.831], [-9.23, -1.776, 2.831], [0.0, 3.553, 2.831], [-6.153, 3.553, 2.831], [-7.692, 0.888, 2.831], [-3.077, 3.553, 2.831], [-4.615, 0.888, 2.831], [-1.536, 0.888, 4.724], [-9.23, -1.778, 4.723], [0.002, 3.55, 4.726], [-6.152, 3.553, 4.724], [-7.691, 0.89, 4.725], [-3.073, 3.554, 4.723], [-4.613, 0.89, 4.724], [0.003, 1.773, 5.351], [-7.692, -0.887, 5.346], [-9.23, 1.776, 5.351], [-4.613, -0.887, 5.347], [-6.151, 1.778, 5.356], [-1.534, 4.441, 5.35], [-3.073, 1.777, 5.347], [-7.693, -0.887, 7.234], [-4.61, -0.887, 7.236], [-3.066, 1.777, 7.238], [-9.232, 1.776, 7.247], [-10.762, -0.892, 7.25], [-1.532, 4.44, 7.25], [-6.147, 1.778, 7.257], [-3.075, 0.002, 7.862], [-1.528, 2.663, 7.872], [-6.153, -0.011, 7.874], [-9.225, 0.0, 7.872], [-7.696, 2.67, 7.878], [-4.596, 2.668, 7.88], [-10.765, 2.663, 7.888], [-7.764, 2.693, 9.756], [-6.155, -0.085, 9.756], [-4.517, 2.69, 9.765], [-3.072, 0.014, 9.769], [-1.503, 2.667, 9.779], [-9.23, 0.011, 9.783], [-0.014, 0.002, 9.823], [-4.607, -0.898, 10.351], [-6.144, 1.774, 10.359], [-7.694, -0.9, 10.361], [-3.042, 1.785, 10.378], [-9.226, 1.781, 10.399], [-1.554, 4.438, 10.401], [-10.751, -0.877, 10.422], [-8.577, 1.748, 12.848], [-2.071, 4.407, 12.862], [-4.931, -0.879, 12.876], [-2.859, 1.738, 12.931], [-7.794, -0.921, 12.952], [-10.727, -0.874, 12.977], [-5.698, 1.786, 13.03], [-9.398, -2.237, 15.007], [-3.99, 3.095, 14.998], [-1.29, 0.43, 15.0], [-9.393, 0.425, 15.008], [-3.996, 0.433, 15.014], [-1.286, 3.088, 15.008], [-6.699, 0.426, 15.053], [-6.698, 3.102, 15.075], [-5.362, -0.904, 17.099], [-8.067, -0.901, 17.118], [-10.728, -0.905, 17.13], [-2.62, 1.767, 17.1], [-5.302, 1.766, 17.122], [-8.009, 1.768, 17.1], [-10.715, 1.762, 17.084], [-2.654, 4.429, 17.077], [-6.683, 0.426, 19.203], [-9.379, 0.428, 19.205], [-1.31, 3.092, 19.188], [-3.999, 3.1, 19.19], [-6.688, 3.093, 19.202], [-9.37, -2.242, 19.203], [-1.292, 0.43, 19.187], [-3.982, 0.43, 19.188], [-8.002, 1.757, 21.314], [-10.706, 1.761, 21.319], [-2.651, 4.424, 21.306], [-5.36, -0.901, 21.316], [-8.061, -0.907, 21.307], [-10.744, -0.903, 21.28], [-2.637, 1.764, 21.25], [-5.307, 1.768, 21.303]]}}, {"contact_face": "(111)", "contact_strains_percent": [-3.9, -3.9], "area_angstrom2": 57.4, "formula": "C63Al51Si62", "electron_barrier_eV": 1.21, "hole_barrier_eV": 1.7, "interface_energy_J_per_m2": 1.47, "rough_electron_barrier_at_the_opposite_face_eV": 1.84, "k_mesh": [4, 4, 1], "largest_force_eV_per_angstrom": 0.091, "relaxation_settled": true, "thickest_mixed_layer_angstrom": 0.0, "contact_atoms": 51, "contact_atoms_over_3.6_angstrom_from_the_semiconductors": 34, "structure_from_the_learned_potential": {"lattice_angstrom": [[-1.538, 7.993, 0.0], [-6.153, -5.329, 0.0], [1.541, 2.713, 36.815]], "species": ["Al", "Al", "Al", "Al", "Al", "Al", "Al", "Al", "Al", "Al", "Al", "Al", "Al", "Al", "C", "C", "C", "C", "C", "C", "C", "Si", "Si", "Si", "Si", "Si", "Si", "Si", "C", "C", "C", "C", "C", "C", "C", "Si", "Si", "Si", "Si", "Si", "Si", "Si", "C", "C", "C", "C", "C", "C", "C", "Si", "Si", "Si", "Si", "Si", "Si", "Si", "C", "C", "C", "C", "C", "C", "C", "Si", "Si", "Si", "Si", "Si", "Si", "Si", "C", "C", "C", "C", "C", "C", "C", "Si", "Si", "Si", "Si", "Si", "Si", "Si", "C", "C", "C", "C", "C", "C", "C", "Si", "Si", "Si", "Si", "Si", "Si", "Si", "C", "C", "C", "C", "C", "C", "C", "Si", "Si", "Si", "Si", "Si", "Si", "Si", "C", "C", "C", "C", "C", "C", "C", "Si", "Si", "Si", "Si", "Si", "Si", "Si", "C", "C", "C", "C", "C", "C", "C", "Si", "Si", "Si", "Si", "Si", "Si", "Al", "Al", "Al", "Al", "Al", "Al", "Al", "Al", "Al", "Al", "Al", "Al", "Al", "Al", "Al", "Al", "Al", "Al", "Al", "Al", "Al", "Al", "Al", "Al", "Al", "Al", "Al", "Al", "Al", "Al", "Al", "Al", "Al", "Al", "Al", "Al", "Al"], "cartesian_positions_angstrom": [[-4.614, -2.665, -14.532], [-6.265, -0.117, -14.441], [-3.094, 5.471, -14.428], [-7.555, 2.612, -14.436], [-1.754, 2.857, -14.384], [-4.698, 2.375, -14.385], [-2.808, 0.058, -14.372], [-3.277, 3.648, -12.363], [-6.107, -1.848, -12.372], [-6.126, 3.618, -12.372], [-1.354, 1.002, -12.364], [-3.156, -1.796, -12.369], [-4.613, 0.665, -12.362], [-1.521, 6.214, -12.349], [-1.534, 0.892, -10.378], [-3.085, 3.555, -10.378], [-4.615, 0.879, -10.377], [-1.54, 6.216, -10.369], [-6.156, -1.777, -10.367], [-3.077, -1.776, -10.367], [-6.154, 3.551, -10.368], [-3.079, 1.776, -9.793], [-1.541, -0.884, -9.784], [-1.543, 4.436, -9.783], [-6.151, 1.774, -9.782], [-6.152, -3.552, -9.766], [-4.62, 4.442, -9.766], [-4.618, -0.894, -9.766], [-3.078, 1.776, -7.882], [-1.539, -0.887, -7.875], [-1.542, 4.44, -7.875], [-6.153, 1.774, -7.874], [-4.616, -0.89, -7.865], [-4.617, 4.441, -7.865], [-6.154, -3.554, -7.865], [-3.077, 0.001, -7.244], [-3.078, 5.33, -7.243], [-1.541, 2.664, -7.245], [-6.156, -0.002, -7.243], [-4.615, 2.662, -7.245], [-6.154, -5.331, -7.243], [-4.616, -2.665, -7.237], [-4.616, -2.665, -5.34], [-6.155, -0.001, -5.342], [-3.077, 0.0, -5.343], [-4.615, 2.663, -5.344], [0.0, -0.001, -5.343], [-1.54, 2.664, -5.344], [-3.078, 5.329, -5.342], [-6.155, -3.553, -4.723], [-1.54, 4.44, -4.723], [-4.616, -0.888, -4.723], [-6.153, 1.776, -4.723], [-1.539, -0.888, -4.723], [-3.077, 1.776, -4.723], [-4.615, 4.44, -4.722], [-6.153, -3.553, -2.831], [-1.538, 4.441, -2.831], [-4.615, -0.888, -2.831], [-6.153, 1.776, -2.831], [-1.538, -0.888, -2.831], [-3.077, 1.776, -2.831], [-4.615, 4.441, -2.831], [-1.538, 0.888, -2.204], [-3.077, 3.553, -2.204], [-6.153, -1.776, -2.204], [-1.538, 6.217, -2.204], [-3.077, -1.776, -2.204], [-4.615, 0.888, -2.204], [-6.153, 3.553, -2.204], [-1.538, 0.888, -0.317], [-3.077, 3.553, -0.317], [-6.153, -1.776, -0.317], [-1.538, 6.217, -0.317], [-3.077, -1.776, -0.317], [-4.615, 0.888, -0.317], [-6.153, 3.553, -0.317], [-4.615, -2.664, 0.314], [-6.153, 0.0, 0.314], [-3.077, 0.0, 0.314], [-4.615, 2.664, 0.314], [0.0, 0.0, 0.314], [-1.538, 2.664, 0.314], [-3.077, 5.329, 0.314], [-4.615, -2.664, 2.206], [-6.153, 0.0, 2.206], [-3.077, 0.0, 2.206], [-4.615, 2.664, 2.206], [0.0, 0.0, 2.206], [-1.538, 2.664, 2.206], [-3.077, 5.329, 2.206], [-1.538, 0.888, 2.831], [-3.077, 3.553, 2.831], [-6.153, -1.776, 2.831], [-1.538, 6.217, 2.831], [-3.077, -1.776, 2.831], [-4.615, 0.888, 2.831], [-6.153, 3.553, 2.831], [-1.539, 0.889, 4.719], [-3.076, 3.555, 4.724], [-6.155, -1.774, 4.724], [-1.539, 6.216, 4.724], [-3.077, -1.774, 4.719], [-4.615, 0.89, 4.719], [-6.154, 3.554, 4.721], [-6.156, -3.551, 5.346], [-1.539, 4.442, 5.362], [-4.616, -0.887, 5.346], [-6.153, 1.776, 5.346], [-1.539, -0.888, 5.345], [-3.076, 1.778, 5.345], [-4.615, 4.444, 5.346], [-1.538, -0.885, 7.234], [-4.615, -0.888, 7.235], [-3.077, 1.778, 7.234], [-4.612, 4.447, 7.235], [-6.158, -3.551, 7.235], [-6.151, 1.773, 7.236], [-1.538, 4.442, 7.267], [-4.618, -2.665, 7.852], [-4.614, 2.67, 7.852], [-7.688, 2.664, 7.852], [-3.076, 0.002, 7.857], [-3.084, 5.342, 7.889], [-1.544, 2.655, 7.89], [-6.14, 0.002, 7.891], [-4.617, 2.685, 9.75], [-4.634, -2.674, 9.751], [-7.676, 2.657, 9.751], [-3.078, 0.001, 9.764], [-3.14, 5.383, 9.786], [-1.556, 2.586, 9.788], [-6.077, 0.029, 9.79], [-4.63, 4.456, 10.382], [-6.162, -3.57, 10.385], [-6.135, 1.785, 10.385], [-3.11, 1.767, 10.395], [-1.532, -0.856, 10.396], [-4.591, -0.91, 10.397], [-1.539, 4.443, 10.419], [-6.126, -0.575, 12.863], [-3.624, -1.421, 12.848], [-1.518, 0.266, 12.849], [-4.028, 1.242, 12.852], [-2.542, 5.671, 12.867], [-2.046, 2.992, 12.871], [-5.672, -3.27, 12.89], [-4.605, 3.94, 12.89], [-6.588, 2.074, 12.894], [-7.145, 0.624, 15.225], [-6.647, -2.047, 15.226], [-5.107, 2.396, 15.226], [-4.07, -2.929, 15.228], [-4.589, -0.279, 15.236], [-3.054, 4.187, 15.228], [-2.015, -1.142, 15.237], [-6.131, -4.697, 15.23], [-2.554, 1.517, 15.237], [-4.073, 5.36, 17.613], [-6.127, 3.585, 17.634], [-3.574, 2.696, 17.598], [-2.022, 7.15, 17.6], [-5.619, 0.921, 17.611], [-3.051, 0.033, 17.614], [-1.511, 4.474, 17.576], [-5.093, -1.752, 17.599], [-0.999, 1.812, 17.611], [-4.593, 3.939, 20.032], [-6.595, 2.084, 20.038], [-4.065, 1.233, 19.999], [-2.514, 5.682, 19.929], [-6.118, -0.586, 19.928], [-3.579, -1.441, 20.012], [-2.056, 3.007, 19.927], [-5.664, -3.249, 20.027], [-1.511, 0.314, 20.013]]}, "structure_relaxed_in_r2scan": {"lattice_angstrom": [[-1.538, 7.993, 0.0], [-6.153, -5.329, 0.0], [2.091, 3.078, 36.886]], "species": ["Al", "Al", "Al", "Al", "Al", "Al", "Al", "Al", "Al", "Al", "Al", "Al", "Al", "Al", "C", "C", "C", "C", "C", "C", "C", "Si", "Si", "Si", "Si", "Si", "Si", "Si", "C", "C", "C", "C", "C", "C", "C", "Si", "Si", "Si", "Si", "Si", "Si", "Si", "C", "C", "C", "C", "C", "C", "C", "Si", "Si", "Si", "Si", "Si", "Si", "Si", "C", "C", "C", "C", "C", "C", "C", "Si", "Si", "Si", "Si", "Si", "Si", "Si", "C", "C", "C", "C", "C", "C", "C", "Si", "Si", "Si", "Si", "Si", "Si", "Si", "C", "C", "C", "C", "C", "C", "C", "Si", "Si", "Si", "Si", "Si", "Si", "Si", "C", "C", "C", "C", "C", "C", "C", "Si", "Si", "Si", "Si", "Si", "Si", "Si", "C", "C", "C", "C", "C", "C", "C", "Si", "Si", "Si", "Si", "Si", "Si", "Si", "C", "C", "C", "C", "C", "C", "C", "Si", "Si", "Si", "Si", "Si", "Si", "Al", "Al", "Al", "Al", "Al", "Al", "Al", "Al", "Al", "Al", "Al", "Al", "Al", "Al", "Al", "Al", "Al", "Al", "Al", "Al", "Al", "Al", "Al", "Al", "Al", "Al", "Al", "Al", "Al", "Al", "Al", "Al", "Al", "Al", "Al", "Al", "Al"], "cartesian_positions_angstrom": [[-4.784, -2.77, -14.485], [-5.875, -0.03, -14.437], [-3.284, 5.395, -14.427], [-7.669, 2.454, -14.38], [-1.574, 2.949, -14.493], [-4.677, 2.694, -14.324], [-2.853, 0.14, -14.426], [-3.074, 3.554, -12.33], [-6.16, -1.752, -12.326], [-6.24, 3.597, -12.32], [-1.44, 1.044, -12.357], [-3.222, -1.746, -12.358], [-4.494, 0.878, -12.318], [-1.498, 6.028, -12.366], [-1.533, 0.896, -10.376], [-3.079, 3.558, -10.356], [-4.607, 0.891, -10.354], [-1.535, 6.213, -10.388], [-6.149, -1.772, -10.345], [-3.079, -1.774, -10.376], [-6.154, 3.555, -10.355], [-3.069, 1.779, -9.76], [-1.535, -0.886, -9.793], [-1.536, 4.443, -9.757], [-6.153, 1.774, -9.774], [-6.152, -3.548, -9.752], [-4.616, 4.446, -9.766], [-4.612, -0.886, -9.756], [-3.072, 1.778, -7.866], [-1.535, -0.888, -7.884], [-1.537, 4.443, -7.864], [-6.153, 1.775, -7.875], [-4.611, -0.888, -7.863], [-4.614, 4.442, -7.87], [-6.153, -3.552, -7.861], [-3.07, -0.0, -7.243], [-3.076, 5.332, -7.243], [-1.537, 2.666, -7.236], [-6.15, 0.001, -7.239], [-4.614, 2.664, -7.243], [-6.153, -5.331, -7.243], [-4.613, -2.665, -7.238], [-4.614, -2.665, -5.342], [-6.151, 0.001, -5.343], [-3.074, -0.0, -5.345], [-4.614, 2.664, -5.345], [0.001, -0.001, -5.345], [-1.537, 2.666, -5.341], [-3.076, 5.33, -5.345], [-6.153, -3.553, -4.721], [-1.537, 4.442, -4.721], [-4.613, -0.888, -4.722], [-6.153, 1.776, -4.722], [-1.537, -0.888, -4.721], [-3.076, 1.776, -4.722], [-4.614, 4.441, -4.722], [-6.153, -3.553, -2.831], [-1.538, 4.441, -2.831], [-4.615, -0.888, -2.831], [-6.153, 1.776, -2.831], [-1.538, -0.888, -2.831], [-3.077, 1.776, -2.831], [-4.615, 4.441, -2.831], [-1.538, 0.888, -2.204], [-3.077, 3.553, -2.204], [-6.153, -1.776, -2.204], [-1.538, 6.217, -2.204], [-3.077, -1.776, -2.204], [-4.615, 0.888, -2.204], [-6.153, 3.553, -2.204], [-1.538, 0.888, -0.317], [-3.077, 3.553, -0.317], [-6.153, -1.776, -0.317], [-1.538, 6.217, -0.317], [-3.077, -1.776, -0.317], [-4.615, 0.888, -0.317], [-6.153, 3.553, -0.317], [-4.615, -2.664, 0.314], [-6.153, 0.0, 0.314], [-3.077, 0.0, 0.314], [-4.615, 2.664, 0.314], [0.0, 0.0, 0.314], [-1.538, 2.664, 0.314], [-3.077, 5.329, 0.314], [-4.615, -2.664, 2.206], [-6.153, 0.0, 2.206], [-3.077, 0.0, 2.206], [-4.615, 2.664, 2.206], [0.0, 0.0, 2.206], [-1.538, 2.664, 2.206], [-3.077, 5.329, 2.206], [-1.538, 0.888, 2.831], [-3.077, 3.553, 2.831], [-6.153, -1.776, 2.831], [-1.538, 6.217, 2.831], [-3.077, -1.776, 2.831], [-4.615, 0.888, 2.831], [-6.153, 3.553, 2.831], [-1.54, 0.888, 4.719], [-3.076, 3.556, 4.724], [-6.158, -1.775, 4.724], [-1.539, 6.214, 4.723], [-3.079, -1.775, 4.719], [-4.616, 0.889, 4.719], [-6.155, 3.553, 4.722], [-6.157, -3.551, 5.344], [-1.54, 4.441, 5.362], [-4.618, -0.888, 5.342], [-6.154, 1.774, 5.343], [-1.539, -0.889, 5.34], [-3.077, 1.779, 5.341], [-4.615, 4.443, 5.344], [-1.539, -0.886, 7.228], [-4.618, -0.89, 7.23], [-3.081, 1.779, 7.229], [-4.615, 4.445, 7.234], [-6.16, -3.552, 7.235], [-6.154, 1.773, 7.233], [-1.541, 4.441, 7.271], [-4.62, -2.666, 7.854], [-4.618, 2.669, 7.852], [-7.691, 2.662, 7.852], [-3.079, 0.002, 7.847], [-3.086, 5.342, 7.886], [-1.547, 2.653, 7.888], [-6.143, 0.002, 7.887], [-4.617, 2.693, 9.748], [-4.642, -2.669, 9.755], [-7.679, 2.653, 9.749], [-3.082, 0.005, 9.736], [-3.148, 5.394, 9.785], [-1.56, 2.58, 9.789], [-6.075, 0.036, 9.79], [-4.633, 4.466, 10.376], [-6.168, -3.574, 10.376], [-6.136, 1.79, 10.38], [-3.112, 1.761, 10.383], [-1.548, -0.844, 10.379], [-4.586, -0.896, 10.379], [-1.546, 4.445, 10.395], [-6.11, -0.571, 12.943], [-3.609, -1.395, 12.852], [-1.509, 0.287, 12.84], [-3.998, 1.251, 12.844], [-2.5, 5.682, 12.965], [-2.043, 3.021, 12.951], [-5.67, -3.255, 12.892], [-4.591, 3.964, 12.892], [-6.548, 2.075, 12.891], [-7.152, 0.607, 15.296], [-6.64, -2.055, 15.29], [-5.124, 2.39, 15.296], [-4.071, -2.952, 15.275], [-4.588, -0.286, 15.28], [-3.046, 4.164, 15.297], [-2.011, -1.16, 15.258], [-6.134, -4.711, 15.267], [-2.554, 1.504, 15.271], [-4.093, 5.353, 17.625], [-6.138, 3.582, 17.644], [-3.566, 2.682, 17.661], [-2.018, 7.137, 17.613], [-5.606, 0.92, 17.66], [-3.046, 0.029, 17.658], [-1.498, 4.457, 17.613], [-5.082, -1.751, 17.656], [-0.981, 1.8, 17.662], [-4.59, 3.881, 20.012], [-6.612, 2.073, 20.022], [-4.081, 1.182, 20.03], [-2.529, 5.638, 19.919], [-6.158, -0.608, 20.052], [-3.559, -1.44, 20.014], [-2.063, 2.938, 20.074], [-5.612, -3.246, 20.132], [-1.48, 0.292, 19.998]]}}, {"contact_face": "(311)", "contact_strains_percent": [-1.4, -5.6], "area_angstrom2": 49.2, "formula": "C54Al38Si53", "electron_barrier_eV": 1.47, "hole_barrier_eV": 1.44, "interface_energy_J_per_m2": 1.65, "rough_electron_barrier_at_the_opposite_face_eV": 2.06, "k_mesh": [4, 4, 1], "largest_force_eV_per_angstrom": 0.08, "relaxation_settled": true, "thickest_mixed_layer_angstrom": 0.1, "contact_atoms": 38, "contact_atoms_over_3.6_angstrom_from_the_semiconductors": 26, "structure_from_the_learned_potential": {"lattice_angstrom": [[-6.153, 0.0, 0.0], [1.538, -7.993, 0.0], [-2.259, -2.209, 35.795]], "species": ["Al", "Al", "Al", "Al", "Al", "Al", "Al", "Al", "Al", "Al", "C", "C", "C", "C", "C", "C", "Si", "Si", "Si", "Si", "Si", "Si", "C", "C", "C", "C", "C", "C", "Si", "Si", "Si", "Si", "Si", "Si", "C", "C", "C", "C", "C", "C", "Si", "Si", "Si", "Si", "Si", "Si", "C", "C", "C", "C", "C", "C", "Si", "Si", "Si", "Si", "Si", "Si", "C", "C", "C", "C", "C", "C", "Si", "Si", "Si", "Si", "Si", "Si", "C", "C", "C", "C", "C", "C", "Si", "Si", "Si", "Si", "Si", "Si", "C", "C", "C", "C", "C", "C", "Si", "Si", "Si", "Si", "Si", "Si", "C", "C", "C", "C", "C", "C", "Si", "Si", "Si", "Si", "Si", "Si", "C", "C", "C", "C", "C", "C", "Al", "Si", "Si", "Si", "Si", "Si", "Al", "Al", "Al", "Al", "Al", "Al", "Al", "Al", "Al", "Al", "Al", "Al", "Al", "Al", "Al", "Al", "Al", "Al", "Al", "Al", "Al", "Al", "Al", "Al", "Al", "Al", "Al"], "cartesian_positions_angstrom": [[-0.302, -5.004, -14.366], [-4.363, -1.099, -14.358], [-4.649, -7.033, -14.375], [-2.305, -3.067, -14.342], [-0.148, -1.684, -12.46], [-4.49, -4.534, -12.461], [-2.918, -7.104, -12.36], [-0.2, -7.115, -12.367], [-1.764, -4.649, -12.284], [-2.903, -1.582, -12.279], [-0.001, -1.774, -10.419], [-4.615, -4.442, -10.42], [-3.08, -7.114, -10.359], [0.001, -7.096, -10.362], [-1.544, -4.442, -10.342], [-3.078, -1.777, -10.333], [0.004, -3.55, -9.816], [-4.616, -6.213, -9.79], [-3.088, -3.556, -9.774], [-4.627, -0.894, -9.779], [-1.528, -0.883, -9.768], [-1.541, -6.224, -9.751], [0.003, -3.55, -7.892], [-3.083, -3.556, -7.868], [-4.615, -6.212, -7.875], [-4.621, -0.89, -7.87], [-1.533, -0.888, -7.866], [-1.539, -6.222, -7.855], [-1.537, -2.669, -7.252], [0.0, -5.325, -7.249], [-4.62, -2.666, -7.245], [-4.614, -7.989, -7.242], [-3.079, -0.006, -7.241], [-3.079, -5.33, -7.24], [-3.078, -5.329, -5.34], [-4.617, -2.666, -5.343], [-0.0, -5.327, -5.345], [-1.539, -2.666, -5.348], [-3.078, -0.003, -5.34], [-0.001, 0.002, -5.341], [-4.616, -6.216, -4.723], [-0.001, -3.552, -4.724], [-1.538, -6.218, -4.725], [-3.077, -3.553, -4.725], [-4.617, -0.889, -4.724], [-1.538, -0.89, -4.725], [-4.615, -6.217, -2.831], [0.0, -3.553, -2.831], [-1.538, -6.217, -2.831], [-3.077, -3.553, -2.831], [-4.615, -0.888, -2.831], [-1.538, -0.888, -2.831], [0.0, -7.105, -2.204], [-1.538, -4.441, -2.204], [-3.077, -7.105, -2.204], [-4.615, -4.441, -2.204], [0.0, -1.776, -2.204], [-3.077, -1.776, -2.204], [0.0, -7.105, -0.317], [-1.538, -4.441, -0.317], [-3.077, -7.105, -0.317], [-4.615, -4.441, -0.317], [0.0, -1.776, -0.317], [-3.077, -1.776, -0.317], [-3.077, -5.329, 0.314], [-4.615, -2.664, 0.314], [0.0, -5.329, 0.314], [-1.538, -2.664, 0.314], [-3.077, 0.0, 0.314], [0.0, 0.0, 0.314], [-3.077, -5.329, 2.206], [-4.615, -2.664, 2.206], [0.0, -5.329, 2.206], [-1.538, -2.664, 2.206], [-3.077, 0.0, 2.206], [0.0, 0.0, 2.206], [0.0, -7.105, 2.831], [-1.538, -4.441, 2.831], [-3.077, -7.105, 2.831], [-4.615, -4.441, 2.831], [0.0, -1.776, 2.831], [-3.077, -1.776, 2.831], [0.0, -7.103, 4.722], [-1.538, -4.44, 4.719], [-3.078, -7.102, 4.725], [-4.615, -4.443, 4.723], [-0.0, -1.778, 4.719], [-3.075, -1.776, 4.716], [-4.618, -6.217, 5.36], [0.0, -3.554, 5.35], [-1.537, -6.214, 5.35], [-3.077, -3.552, 5.342], [-4.615, -0.889, 5.342], [-1.538, -0.887, 5.344], [-3.076, -3.55, 7.223], [-4.613, -0.89, 7.226], [-1.537, -0.884, 7.23], [-1.538, -6.213, 7.239], [0.001, -3.552, 7.244], [-4.619, -6.217, 7.267], [-3.08, 0.0, 7.854], [-1.544, -2.659, 7.858], [-4.606, -2.664, 7.863], [-3.071, -5.315, 7.874], [-6.146, -0.018, 7.878], [-0.012, -5.321, 7.897], [-3.034, -5.281, 9.754], [-3.087, 0.003, 9.746], [-1.557, -2.645, 9.75], [-4.594, -2.68, 9.755], [-6.137, -0.091, 9.773], [-0.066, -5.286, 9.819], [-4.611, -6.232, 10.298], [-1.544, -0.881, 10.357], [-0.01, -3.516, 10.372], [-1.569, -6.209, 10.369], [-4.601, -0.921, 10.419], [-3.062, -3.554, 10.419], [-0.067, -2.93, 12.78], [-2.114, -6.468, 12.797], [-1.755, -0.808, 12.849], [-2.782, -3.412, 13.001], [-4.407, -1.047, 13.065], [-4.527, -6.95, 13.841], [-0.294, -5.056, 14.14], [-4.617, -3.214, 15.014], [-0.914, -7.453, 15.119], [-0.442, -1.361, 15.096], [-2.795, -5.227, 15.13], [-2.869, -1.747, 16.453], [-0.938, -3.711, 16.434], [-3.299, -7.735, 16.338], [0.966, -5.733, 16.398], [-3.416, -4.107, 17.685], [-1.503, -6.119, 17.657], [-5.33, -2.09, 17.679], [-1.105, -0.104, 17.684], [-3.934, -6.509, 18.881], [-3.555, -0.485, 18.925], [0.271, -4.491, 18.882], [-1.645, -2.469, 18.948], [0.158, -0.854, 20.254], [-4.132, -2.867, 20.204], [-0.211, -6.833, 20.197], [-2.194, -4.85, 20.153]]}, "structure_relaxed_in_r2scan": {"lattice_angstrom": [[-6.153, 0.0, 0.0], [1.538, -7.993, 0.0], [-2.478, -2.156, 36.092]], "species": ["Al", "Al", "Al", "Al", "Al", "Al", "Al", "Al", "Al", "Al", "C", "C", "C", "C", "C", "C", "Si", "Si", "Si", "Si", "Si", "Si", "C", "C", "C", "C", "C", "C", "Si", "Si", "Si", "Si", "Si", "Si", "C", "C", "C", "C", "C", "C", "Si", "Si", "Si", "Si", "Si", "Si", "C", "C", "C", "C", "C", "C", "Si", "Si", "Si", "Si", "Si", "Si", "C", "C", "C", "C", "C", "C", "Si", "Si", "Si", "Si", "Si", "Si", "C", "C", "C", "C", "C", "C", "Si", "Si", "Si", "Si", "Si", "Si", "C", "C", "C", "C", "C", "C", "Si", "Si", "Si", "Si", "Si", "Si", "C", "C", "C", "C", "C", "C", "Si", "Si", "Si", "Si", "Si", "Si", "C", "C", "C", "C", "C", "C", "Al", "Si", "Si", "Si", "Si", "Si", "Al", "Al", "Al", "Al", "Al", "Al", "Al", "Al", "Al", "Al", "Al", "Al", "Al", "Al", "Al", "Al", "Al", "Al", "Al", "Al", "Al", "Al", "Al", "Al", "Al", "Al", "Al"], "cartesian_positions_angstrom": [[-0.24, -4.976, -14.326], [-4.275, -1.02, -14.302], [-4.594, -6.99, -14.361], [-2.252, -3.032, -14.294], [-0.126, -1.724, -12.472], [-4.502, -4.504, -12.44], [-2.933, -7.08, -12.319], [-0.157, -7.131, -12.354], [-1.691, -4.609, -12.262], [-2.927, -1.625, -12.228], [-0.008, -1.778, -10.429], [-4.612, -4.445, -10.42], [-3.084, -7.121, -10.352], [-0.008, -7.101, -10.363], [-1.546, -4.449, -10.33], [-3.082, -1.783, -10.311], [0.004, -3.551, -9.808], [-4.621, -6.217, -9.784], [-3.089, -3.561, -9.757], [-4.634, -0.898, -9.77], [-1.531, -0.885, -9.759], [-1.544, -6.228, -9.739], [-0.0, -3.551, -7.893], [-3.087, -3.558, -7.864], [-4.62, -6.214, -7.878], [-4.628, -0.893, -7.87], [-1.536, -0.889, -7.867], [-1.545, -6.222, -7.855], [-1.54, -2.668, -7.25], [-0.003, -5.325, -7.248], [-4.623, -2.665, -7.242], [-4.619, -7.989, -7.24], [-3.083, -0.006, -7.242], [-3.085, -5.33, -7.237], [-3.081, -5.328, -5.342], [-4.62, -2.663, -5.344], [-0.002, -5.325, -5.348], [-1.54, -2.664, -5.349], [-3.08, -0.001, -5.345], [-0.003, 0.005, -5.343], [-4.618, -6.215, -4.721], [-0.003, -3.552, -4.722], [-1.54, -6.217, -4.724], [-3.079, -3.552, -4.723], [-4.618, -0.888, -4.722], [-1.54, -0.888, -4.723], [-4.615, -6.217, -2.831], [0.0, -3.553, -2.831], [-1.538, -6.217, -2.831], [-3.077, -3.553, -2.831], [-4.615, -0.888, -2.831], [-1.538, -0.888, -2.831], [0.0, -7.105, -2.204], [-1.538, -4.441, -2.204], [-3.077, -7.105, -2.204], [-4.615, -4.441, -2.204], [0.0, -1.776, -2.204], [-3.077, -1.776, -2.204], [0.0, -7.105, -0.317], [-1.538, -4.441, -0.317], [-3.077, -7.105, -0.317], [-4.615, -4.441, -0.317], [0.0, -1.776, -0.317], [-3.077, -1.776, -0.317], [-3.077, -5.329, 0.314], [-4.615, -2.664, 0.314], [0.0, -5.329, 0.314], [-1.538, -2.664, 0.314], [-3.077, 0.0, 0.314], [0.0, 0.0, 0.314], [-3.077, -5.329, 2.206], [-4.615, -2.664, 2.206], [0.0, -5.329, 2.206], [-1.538, -2.664, 2.206], [-3.077, 0.0, 2.206], [0.0, 0.0, 2.206], [0.0, -7.105, 2.831], [-1.538, -4.441, 2.831], [-3.077, -7.105, 2.831], [-4.615, -4.441, 2.831], [0.0, -1.776, 2.831], [-3.077, -1.776, 2.831], [0.006, -7.107, 4.72], [-1.531, -4.444, 4.717], [-3.073, -7.106, 4.724], [-4.61, -4.446, 4.72], [0.006, -1.782, 4.717], [-3.07, -1.778, 4.715], [-4.612, -6.22, 5.356], [0.007, -3.558, 5.345], [-1.531, -6.217, 5.345], [-3.07, -3.556, 5.334], [-4.609, -0.891, 5.337], [-1.53, -0.89, 5.339], [-3.062, -3.558, 7.214], [-4.6, -0.898, 7.22], [-1.524, -0.891, 7.224], [-1.526, -6.22, 7.234], [0.014, -3.558, 7.237], [-4.607, -6.224, 7.259], [-3.066, -0.007, 7.845], [-1.532, -2.666, 7.848], [-4.59, -2.672, 7.851], [-3.059, -5.324, 7.865], [-6.131, -0.022, 7.87], [0.001, -5.328, 7.889], [-3.014, -5.297, 9.745], [-3.063, -0.006, 9.735], [-1.536, -2.653, 9.736], [-4.567, -2.689, 9.742], [-6.113, -0.098, 9.762], [-0.046, -5.295, 9.805], [-4.596, -6.239, 10.285], [-1.519, -0.893, 10.341], [0.015, -3.524, 10.344], [-1.546, -6.224, 10.355], [-4.576, -0.93, 10.389], [-3.038, -3.57, 10.386], [-0.045, -2.985, 12.735], [-2.047, -6.456, 12.783], [-1.709, -0.824, 12.816], [-2.806, -3.464, 12.935], [-4.412, -1.053, 12.993], [-4.53, -6.926, 13.738], [-0.279, -5.029, 14.202], [-4.578, -3.147, 14.972], [-0.933, -7.481, 15.131], [-0.449, -1.371, 15.132], [-2.825, -5.244, 15.135], [-2.89, -1.716, 16.591], [-0.971, -3.744, 16.545], [-3.308, -7.728, 16.463], [0.933, -5.751, 16.503], [-3.439, -4.098, 17.788], [-1.524, -6.123, 17.835], [-5.381, -2.09, 17.793], [-1.142, -0.087, 17.833], [-4.006, -6.436, 19.067], [-3.638, -0.434, 19.122], [0.191, -4.444, 19.071], [-1.725, -2.433, 19.159], [0.01, -0.748, 20.444], [-4.285, -2.742, 20.406], [-0.358, -6.729, 20.45], [-2.339, -4.725, 20.467]]}}], "run_times": ["structure search with the learned potential PET-MAD, 7 runs (70 to 195 atoms): 329 to 839 s each on 16 vCPUs (AMD EPYC, Intel Xeon).", "r²SCAN relaxation in our DFT code, 4 runs (145 to 195 atoms): 72 to 234 s each on 16 vCPUs (AMD EPYC, Intel Xeon).", "r²SCAN single point in our DFT code (195 atoms): 345 s on 16 vCPUs (AMD EPYC).", "r²SCAN single point in our DFT code, 3 runs (145 to 180 atoms): 61 to 198 s each on 16 vCPUs (AMD EPYC, Intel Xeon)."]}